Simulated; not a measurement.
{"formula": "Sr2ThH8", "space_group": "Immm", "property": "lattice thermal conductivity", "of": {"temperature_K": 600}, "method": {"name": "the phonons' Boltzmann equation with three-phonon, four-phonon and isotope scattering, and wave-like tunnelling between branches, on forces from r²SCAN", "program": "The DFT code, phono3py 4.13 and FourPhonon 1.3, with our own scripts for the force constants", "known_error": "In our tests near 300 K, some in PBEsol, crystals that were too anharmonic for this method or had imaginary modes came out at 0.3 to 4 times the measured value."}, "notes": ["The crystal is taken as perfectly ordered, and any mixing of its elements on one kind of site, as in a solid solution, would usually lower the conductivity, and greatly if their masses differ widely.", "Wavevectors q are in the reciprocal axes of the conventional cell.", "The vibrations are calculated without spin–orbit coupling, which can shift them with such heavy atoms.", "The remaining notes are on the crystal's structure and ground state.", "The gap in r²SCAN is typically 20 to 30% too narrow, by our tests."], "caution": "Some of these results are doubtful; see the notes after them.", "structure": {"cell": {"a": 3.786, "b": 5.958, "c": 11.697}, "sites": [["Sr", "4i", 0, 0, 0.3221], ["Th", "2a", 0, 0, 0], ["H", "4h", 0, 0.2428, 0.5], ["H", "4j", 0.5, 0, 0.1379], ["H", "8l", 0, 0.2555, 0.148]], "relaxed_in": "r²SCAN", "starting_structure": "a guess, made by putting other elements into another crystal's structure, and relaxing or resizing it with learned potentials"}, "values": {"conductivity_W_per_m_K": null}, "ground_state": {"method": "r²SCAN", "program": "dft", "energy_above_hull_meV_per_atom": 0, "magnetic_order": "none"}, "notes_on_the_results": {"notes": ["The conductivity isn't settled, since at 600 K the calculated widths of its phonons are on average 8.7% of their frequencies, and we trust this perturbation theory only up to 8%. The fitted force constants give no imaginary phonon.", "The solution itself came to 3.92 W/(m K), as a mean over directions. That and the figures below may be far off, and count as no values. In our tests, crystals that were too anharmonic mostly came out at 0.4 to 0.9 times their measured conductivities, but CuI at 4 times. The force constants were fitted to the forces in 126 randomly displaced supercells, with Born charges found by perturbation theory with r²SCAN.", "By direction, the solution came to 4.87 W/(m K) along a, 3.69 along b and 3.21 along c.", "The heat capacity is 2.68 MJ/(m³ K). In displacements as large as classical thermal motion's, the cubic forces are 25% of the harmonic ones. The strongest bonds set that figure, which says little of a loosely held atom. Over all the modes, most of which carry little heat, the phonons' widths are on average 8.7% of their frequencies. Four-phonon collisions make 12% of the scattering of those that carry the heat.", "Half of the heat is carried by phonons below 67 cm⁻¹, and nine tenths below 160, in a spectrum that reaches 1320 and whose widest gap runs from 177 to 489. Half is carried by free paths of over 11 nm, in modes that hold 1.9% of the heat capacity. Half is carried by phonons that are faster than 2.5 km/s, and half by those that live longer than 5.0 ps. These medians follow whichever modes still carry the heat, so more scattering can raise them.", "By frequency, in steps of 100 cm⁻¹ from zero, the shares of the heat are 68, 23, 0, 0, 0, 2 and 2%, with 5% above 700. By branch, counted from the lowest at each wavevector, the first 6 carry 22, 24, 20, 3, 4 and 6%, and the other 27 together 21%.", "These are the 8 modes with the largest shares of the heat on this mesh of 910 wavevectors, each with its number of equivalent wavevectors, its frequency, speed and lifetime, and their joint share: branch 3 at q = (0, 1/7, 0), ×2, 33 cm⁻¹, 4.0 km/s, 30 ps, 2.4%; branch 3 at q = (0, 0, 1/5), ×2, 28 cm⁻¹, 4.8 km/s, 28 ps, 2.0%; branch 1 at q = (0, 1/7, 1/5), ×4, 24 cm⁻¹, 2.5 km/s, 42 ps, 1.9%; branch 2 at q = (1/13, 0, 0), ×2, 23 cm⁻¹, 3.4 km/s, 36 ps, 1.7%; branch 2 at q = (0, 1/7, 1/5), ×4, 29 cm⁻¹, 3.0 km/s, 25 ps, 1.7%; branch 2 at q = (0, 1/7, 0), ×2, 27 cm⁻¹, 3.2 km/s, 32 ps, 1.6%; branch 3 at q = (0, 1/7, 1/5), ×4, 46 cm⁻¹, 4.5 km/s, 10 ps, 1.6%; branch 2 at q = (1/13, 0, 1/5), ×4, 29 cm⁻¹, 3.7 km/s, 17 ps, 1.5%. The modes nearest Γ also stand for the longer waves that the mesh misses, so their shares, and those of the lowest frequencies, depend on the mesh.", "It would be 12% higher without four-phonon scattering, the same with one isotope of each element, and 1% lower by relaxation times, which treat every collision as resisting the flow. Tunnelling between modes gives 19% of it, or 0.73 W/(m K), which is left out of the shares of the heat above. Our own correction for the longest sound waves, which phono3py's mesh samples poorly, gives 9% of the conductivity. In grains of 100 nm, whose walls scatter every phonon, it is 3.30 W/(m K), or 84% as much. That includes 0.73 W/(m K) of tunnelling, which was calculated again with the walls' scattering added to the modes' widths. Of the heat in those grains, tunnelling aside, half is carried below 79 cm⁻¹ and nine tenths below 549, and the lowest three branches carry 59%. With tunnelling, the conductivity within such a grain is 4.32 W/(m K) along a, 2.97 along b and 2.61 along c. Tunnelling isn't calculated again for the mean values without four-phonon scattering and with one isotope of each element, but is held at 0.73 W/(m K).", "By the fitted force constants, the lowest optical mode at Γ is 95 cm⁻¹, moving the atoms mostly along a, with 56% of its kinetic energy on Sr and 44% on Th; and the lowest mode of the waves that double the cell, at the zone-boundary point q = (0, 0, 1), is 41 cm⁻¹, moving the atoms mostly along a, with 78% of its kinetic energy on Th and 21% on Sr. A mode can be low because its atoms are heavy, so these shares needn't show which atom is held most loosely.", "At 600 K its phonons are strongly damped. Heat then also shifts their frequencies, which is left out, and can change the value by a third or more. Hydrogen's zero-point motion is large, and its effect on the force constants is left out. In our test, r²SCAN gave LiH 1.5 times its measured conductivity, and NaH 3 times a pressed pellet's.", "A separate calculation of its harmonic spectrum, by frozen waves, found no imaginary mode at its own wavevectors."]}, "run_times": {"this_property": ["Drawing of randomly displaced supercells: 2 s on 4 vCPUs (AMD EPYC).", "r²SCAN single point, 82 runs: from 5 s to 20 s (both of those: 44 atoms, 18 k-points) on 16 vCPUs, summing to 11 min.", "r²SCAN single point, 48 runs: from 18 s (33 atoms, 12 k-points) to 29 s (44 atoms, 12 k-points) on 4 vCPUs (Intel Xeon), summing to 18 min.", "r²SCAN DFPT permittivity and Born charges with their ground state (11 atoms, 120 k-points, further k-points of its own for the field's response): 6 s on 16 vCPUs (AMD EPYC).", "phono3py and FourPhonon, phonon Boltzmann transport with three-phonon scattering and randomly sampled four-phonon processes, after a fit of force constants to given forces (11 atoms, 910 three-phonon q-points): 4.2 min on 16 vCPUs (AMD EPYC).", "Together these used 5.2 vCPU-hours."]}}